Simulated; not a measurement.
{"formula": "Tm2Si2O7", "space_group": "P-1", "property": "effective masses", "method": {"name": "r²SCAN without spin–orbit coupling or phonons, as the bare bands' conductivity masses, averaged over each edge's carriers at 300 K", "program": "Our DFT code and BoltzTraP2 26.3.1"}, "notes": ["A carrier's mass is the harmonic mean over directions.", "The distance to the next band is the least at one k-point, among the states within 0.1 eV of the edge.", "A density-of-states mass gives the effective density of states at 300 K, and can lie under the conductivity mass where a band isn't parabolic.", "Real 4f levels, which are left out, can lie within the gap, and then take the place of a band edge.", "Values are capped at 50 mₑ. A heavier mass is only rough, and the interpolation's noise can make it far too light.", "Coordinates of k are in the reciprocal axes of the conventional cell.", "The remaining notes are on the crystal's structure and ground state.", "A real form can lie above another if it is made at high pressure or temperature. DFT can also misrank two forms, as r²SCAN puts rutile above anatase, and hcp Co above bcc.", "Tm is calculated as trivalent, with its 4f electrons held in the core, so their moment and levels are left out. Its PAW file is pslibrary's, regenerated with an added f projector that was set by agreement with VASP.", "Tm's empty 4f level may really lie below the conduction band, and narrow the gap.", "The gap in r²SCAN is usually too narrow, unless a real 4f level lies inside it."], "caution": "Some of these results are doubtful; see the notes after them.", "values": {"electron_mass_mₑ": 0.52, "electron_masses_by_direction_mₑ": {"at 4° from the normal to the ab plane": 0.48, "at 17° from a": 0.53, "at 19° from the normal to the ac plane": 0.54}, "electron_density_of_states_mass_mₑ": 0.5, "effective_density_of_conduction_states_at_300_K_per_cm3": 9e+18, "conduction_bottom_at": "Γ", "distance_to_the_next_conduction_band_eV": 0.59, "hole_mass_mₑ": 17, "hole_masses_by_direction_mₑ": {"at 7° from the normal to the ac plane": 7.3, "at 5° from a": 26, "normal to the ab plane": "over 50"}, "hole_density_of_states_mass_mₑ": 9.2, "effective_density_of_valence_states_at_300_K_per_cm3": 7e+20, "valence_top_at": "zone-boundary point k = (0, 0.5, −0.5)", "distance_to_the_next_valence_band_eV": 0.08}, "structure": {"cell": {"a": 6.525, "b": 6.55, "c": 11.901, "alpha": 94.32, "beta": 91.5, "gamma": 92.24}, "sites": [["Tm", "2i", 0.0481, 0.327, 0.114], ["Tm", "2i", 0.1168, 0.0901, 0.3558], ["Tm", "2i", 0.3225, 0.827, 0.1113], ["Tm", "2i", 0.3705, 0.2113, 0.6344], ["Si", "2i", 0.1417, 0.6247, 0.377], ["Si", "2i", 0.1576, 0.1484, 0.8856], ["Si", "2i", 0.3785, 0.7217, 0.5941], ["Si", "2i", 0.4878, 0.6637, 0.8255], ["O", "2i", -0.0015, 0.6651, 0.0818], ["O", "2i", 0.0017, 0.9839, 0.8145], ["O", "2i", 0.0408, 0.2272, 0.5812], ["O", "2i", 0.0722, 0.4123, 0.3075], ["O", "2i", 0.2259, 0.9012, 0.6239], ["O", "2i", 0.2297, 0.0827, 0.0074], ["O", "2i", 0.2834, 0.5715, 0.4873], ["O", "2i", 0.2882, 0.7837, 0.3105], ["O", "2i", 0.2984, 0.705, 0.9068], ["O", "2i", 0.3539, 0.2095, 0.8154], ["O", "2i", 0.3509, 0.4884, 0.1238], ["O", "2i", 0.3848, 0.1362, 0.2139], ["O", "2i", 0.402, 0.5604, 0.6938], ["O", "2i", 0.4116, 0.1725, 0.4485]], "relaxed_in": "r²SCAN", "starting_structure": "a measured one from the Crystallography Open Database"}, "ground_state": {"method": "r²SCAN", "program": "our DFT code", "energy_above_hull_meV_per_atom": 22, "magnetic_order_without_4f_moments": "none"}, "notes_on_the_results": {"notes": ["Holes, whose edge lies at the zone-boundary point k = (0, 0.5, −0.5): 7.33 mₑ at 7° from the normal to the ac plane, 26.2 at 5° from a and 640 normal to the ab plane, with a harmonic mean of 17.0. Their density-of-states mass, with all bands and valleys, is 9.24 mₑ. At the edge's own wavevector, the next band lies 0.34 eV lower. Among the states within 0.1 eV of the edge, that vertical distance falls to about 0.08 eV.", "The remaining notes are on the crystal's structure and ground state.", "The crystal lies 22 meV per atom above another structure of this formula, a measured one (COD 2239660) in space group C2/m."], "on_the_method": {"known_error": "We have no test on bands as narrow as its holes', whose masses depend strongly on the functional, and whose real carriers often hop as small polarons."}}, "run_times": {"this_property": ["Our DFT code, r²SCAN single point with band energies, 5 runs (44 atoms, 18 k-points): from 20 s (bands at 61 k-points) to 2.6 min (bands at 320 k-points) on 16 vCPUs, summing to 8.4 min.", "BoltzTraP2, band interpolation and Boltzmann transport (44 atoms, 5 bands, 528 irreducible k-points): 4 s on 4 vCPUs (Intel Xeon).", "Together these used 2.2 vCPU-hours."]}}